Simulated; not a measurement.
{"formula": "PrMo6S8", "space_group": "R-3", "property": "Bader charges", "method": {"name": "r²SCAN, with Bader's analysis of the density", "program": "our DFT code", "known_error": "In our tests on ten compounds of lanthanides with 4f in the core, our DFT code's charge on the lanthanide was 0.03 to 0.08 e higher than VASP's, and no other element's differed by more."}, "notes": ["Sites are numbered by element in the order of the structure's list, and are given only where an element's atoms differ by 0.05 e or more.", "A Bader charge is not an oxidation state: in a salt it's usually smaller, and in an alloy it also counts how the atoms share the space.", "Our own script averages the atoms' charges, and gives any maximum of the density on a bond between two like atoms of a non-metal or metalloid to those atoms.", "Electrons between the atoms, as in an electride, count as an atom's unless the density has a maximum there.", "The remaining notes are on the crystal's structure and ground state.", "Pr is calculated as trivalent, with its 4f electrons held in the core, so their moment and levels are left out. Its PAW file is pslibrary's, regenerated with an added f projector that was set by agreement with VASP."], "values": {"mean_charges_e": {"Pr": 2.02, "Mo": 0.99, "S": -0.99}, "charges_of_unlike_sites_e": {"S1": -0.94, "S2": -1.01}, "mean_basin_volumes_Å3": {"Pr": 20.1, "Mo": 13.3, "S": 22.6}}, "structure": {"cell": {"a": 9.179, "c": 11.523}, "sites": [["Pr", "3a", 0, 0, 0], ["Mo", "18f", 0.0156, 0.1739, 0.4042], ["S", "6c", 0, 0, 0.2439], ["S", "18f", 0.0025, 0.3761, 0.2507]], "relaxed_in": "r²SCAN", "starting_structure": "a calculated one from the Materials Project"}, "ground_state": {"method": "r²SCAN", "program": "our DFT code", "energy_above_hull_meV_per_atom": 0, "magnetic_order_without_4f_moments": "none"}, "notes_on_the_results": {"notes": ["The remaining notes are on the crystal's structure and ground state.", "The ground state's Fermi level lies about 0.2 eV below a gap of about 1.0 eV, with 1 hole between them for every 15 atoms."]}, "run_times": {"this_property": ["Our DFT code, r²SCAN single point with Bader charges (15 atoms, 432 k-points): 19 s on 16 vCPUs (AMD EPYC)."]}}